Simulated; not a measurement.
{"formula": "SrIrO3", "space_group": "R-3c", "property": "magnetic ground state among collinear orders", "method": {"name": "r²SCAN", "program": "The DFT code, and the DFT code for spin–orbit coupling, in r²SCAN's locally collinear form", "known_error": "On oxides and halides that come out as metals without a U in our tests, it told rightly whether a magnet has a net moment or is an antiferromagnet in 25 of 44, and gave moments to 32 of 38 that have no magnetic order. Its competing phases and elements may have used any of our builds. Put on one zero, their energies agreed within 0.13 meV per atom in nine of ten, but about one magnetic run in fifty ended in another state."}, "notes": ["The moments are spins alone, and a site's is that within a sphere whose radius is about 0.4 of its atom's shortest bond. That holds only a third to three quarters of a 4d or 5d ion's spin.", "The values with spin–orbit coupling rest on a further run, with no atom moved and the spins started along c. All the others leave it out.", "Without a U, r²SCAN can turn an insulating oxide or halide with moments into a metal.", "The magnetic orders were compared without spin–orbit coupling, which is strong on Ir, and can change which is lowest.", "r²SCAN can give a metal moments that are too large, or that the real one lacks, and can choose the wrong order."], "caution": "Some of these results are doubtful; see the notes after them.", "values": {"magnetic_order": "ferromagnetic", "kind_of_order_is_decided_in_this_method": true, "net_moment_μB_per_formula_unit": 1.0, "magnetisation_T": 0.19, "site_moments_μB": {"Ir": 0.47, "O": 0.11}, "spin_polarisation_at_fermi_level_percent": -91, "with_spin_orbit": {"sizes_of_spin_moments_μB": {"Ir": 0.27}, "net_spin_moment_μB_per_formula_unit": 0.57}, "without_it_on_the_same_k_points": {"sizes_of_spin_moments_μB": {"Ir": 0.47}, "net_spin_moment_μB_per_formula_unit": 1.0}, "list_of_orders": [{"order": "parallel spins", "energy_meV_per_magnetic_atom": 0}, {"order": "spins opposed in 1/6 of the Ir–Ir pairs at 3.95 Å and 1/3 at 5.49 Å", "energy_meV_per_magnetic_atom": 14.3}, {"order": "spins opposed in 1/3 of the Ir–Ir pairs at 3.95 Å and 2/3 at 5.49 Å (0.4 μB on Ir)", "energy_meV_per_magnetic_atom": 27}, {"order": "spins opposed in 2/3 of the Ir–Ir pairs at 3.95 Å and 2/3 at 5.49 Å (0.2 μB on Ir)", "energy_meV_per_magnetic_atom": 40}]}, "structure": {"cell": {"a": 5.671, "c": 13.228}, "sites": [["Sr", "6a", 0, 0, 0.25], ["Ir", "6b", 0, 0, 0], ["O", "18e", 0.4272, 0, 0.25]], "relaxed_in": "r²SCAN", "starting_structure": "a calculated one from the Open Quantum Materials Database"}, "ground_state": {"method": "r²SCAN", "program": "The DFT code, and the DFT code for spin–orbit coupling, in r²SCAN's locally collinear form", "energy_above_hull_meV_per_atom": 57}, "notes_on_the_results": {"notes": ["By their coarse meshes of k-points, the list's energies can be several meV off.", "The polarisation is averaged over about 0.1 eV, and is negative since it favours the minority spin.", "The crystal lies 57 meV per atom above another structure of this formula, one built by analogy with a form of CaIrO₃, in space group Cmcm.", "Another structure of this formula, one from the Materials Project in space group C2/c, lies 21 meV per atom below the crystal.", "The pairs that O bridges at over 140° are Ir–O–Ir at 3.95 Å (156°).", "This is the lowest state found from ten collinear starts. The list's distances and energies, per Ir, are from rougher runs with fewer k-points, on the structure relaxed from parallel spins. With the two compared states relaxed and with the full k-points, the best other state of short period (spins opposed in 1/3 of the pairs at 3.95 Å and 2/3 at 5.49 Å) lies 26 meV per Ir higher. An order that turns over less often, as with two layers up and two down, or unevenly, as with one spin in four, lies closer to parallel spins, at +13.2 meV per Ir with the full k-points, but isn't counted as the best other state. The list leaves out further states, from +42 up.", "The Ir ions lie on a symmetry axis and, by a rough count from the net moment, may have their d level partly filled. Uniform strains that split it led to no clearly lower state, but no run started from a Jahn–Teller distortion that alternates from ion to ion. So r²SCAN could have missed a gap that needs such a distortion, or an order of the orbitals or charges.", "The majority spin has a gap of 1.03 eV, with the Fermi level within 0.05 eV of its lower edge.", "The run with the coupling was started afresh, and also from larger moments. The starts ended within 0.1 meV per atom of each other, and the first is given.", "With spin–orbit coupling, Ir's spin density can point many ways within each atom, and r²SCAN has no unique form for that. The run with it takes the locally collinear form, which follows the spin's direction at each point. The gap and Ir's spin can depend strongly on that choice, and on the code. The projected form, which is the DFT code's default and takes only the spin along one axis, tends to give narrower gaps, and the multicollinear form wider ones. None is known to be the most accurate.", "The integral of the spin density's size, whatever its direction, is 0.59 μB per formula unit with the coupling and 1.03 without it."]}}